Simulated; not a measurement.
{"formula": "K3Ca2PuO6", "space_group": "C2/m", "property": "Bader charges", "method": {"name": "r²SCAN+U (U = 1 eV on Pu), with Bader's analysis of the density", "program": "our DFT code", "known_error": "In our tests on over 100 crystals, our DFT code's and VASP's mean charges of an element differed by 0.01 e in the median, and by about 0.3 e at most, in perchlorates, where our DFT code's match a calculation with all the electrons."}, "notes": ["A Bader charge is not an oxidation state: in a salt it's usually smaller, and in an alloy it also counts how the atoms share the space.", "Our own script averages the atoms' charges, and gives any maximum of the density on a bond between two like atoms of a non-metal or metalloid to those atoms.", "The values leave out spin–orbit coupling.", "The remaining notes are on the crystal's structure and ground state.", "r²SCAN+U can choose the wrong magnetic order, or give one to a crystal that really has none."], "caution": "The crystal's structure or ground state is in some doubt; see the notes after the results.", "structure": {"cell": {"a": 6, "b": 10.387, "c": 6.475, "beta": 108.01}, "sites": [["K", "2a", 0, 0, 0], ["K", "4g", 0, 0.3276, 0], ["Ca", "4h", 0, 0.1665, 0.5], ["Pu", "2d", 0, 0.5, 0.5], ["O", "4i", 0.2589, 0, 0.6897], ["O", "8j", 0.2159, 0.3473, 0.6891]], "relaxed_in": "r²SCAN+U (U = 1 eV on Pu)", "starting_structure": "a calculated one from the Alexandria database"}, "values": {"mean_charges_e": {"K": 0.81, "Ca": 1.55, "Pu": 2.51, "O": -1.34}, "mean_basin_volumes_Å3": {"K": 18.6, "Ca": 12.1, "Pu": 15.0, "O": 16.2}}, "ground_state": {"method": "r²SCAN+U", "program": "our DFT code", "energy_above_hull_meV_per_atom": 0, "magnetic_order": "ferromagnetic", "kind_of_order_is_decided_in_this_method": false}, "notes_on_the_results": {"notes": ["The remaining notes are on the crystal's structure and ground state.", "The ground state's moments on plutonium are the spins alone, without the orbital moments that spin–orbit coupling brings. The real moments on plutonium, and their order, may be quite different, or they may vanish.", "The magnetic order is undecided, since the lowest states are too close to rank with confidence.", "The gap depends on the order: in r²SCAN+U and on the same k-points, another state, with opposed spins and no net moment, has a gap that is 0.06 eV wider."]}, "run_times": {"this_property": ["Our DFT code, r²SCAN+U single point with Bader charges (12 atoms, 240 k-points, spin-polarised): 35 s on 16 vCPUs (Intel Xeon)."]}}